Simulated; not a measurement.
{"formula": "Na3GaF6", "space_group": "P2_1/c", "property": "lattice thermal conductivity", "of": {"temperature_K": 300}, "method": {"name": "the phonons' Boltzmann equation with three-phonon, four-phonon and isotope scattering, and wave-like tunnelling between branches, on forces from r²SCAN", "program": "The DFT code, phono3py 4.13 and FourPhonon 1.3, with our own scripts for the force constants", "known_error": "In our tests near 300 K, some in PBEsol, crystals that were too anharmonic for this method or had imaginary modes came out at 0.3 to 4 times the measured value."}, "notes": ["The crystal is taken as perfectly ordered, and any mixing of its elements on one kind of site, as in a solid solution, would usually lower the conductivity, and greatly if their masses differ widely.", "An element's sites are numbered in the order in which the structure lists them.", "Wavevectors q are in the reciprocal axes of the conventional cell.", "The remaining notes are on the crystal's structure and ground state.", "The gap of a halide in r²SCAN is typically 25 to 35% too narrow, by our tests."], "caution": "Some of these results are doubtful; see the notes after them.", "values": {"conductivity_W_per_m_K": null}, "structure": {"cell": {"a": 5.418, "b": 5.68, "c": 9.478, "beta": 124.32}, "sites": [["Na", "2a", 0, 0, 0], ["Na", "4e", 0.2255, 0.0613, 0.7449], ["Ga", "2d", 0.5, 0, 0.5], ["F", "4e", 0.1636, 0.1774, 0.4479], ["F", "4e", 0.2608, 0.7232, 0.4281], ["F", "4e", 0.3928, 0.0547, 0.2745]], "relaxed_in": "r²SCAN", "starting_structure": "a calculated one from the Open Quantum Materials Database"}, "ground_state": {"method": "r²SCAN", "program": "dft", "energy_above_hull_meV_per_atom": 0, "magnetic_order": "none"}, "notes_on_the_results": {"notes": ["The conductivity isn't settled, since at 300 K the calculated widths of its phonons are on average 9.9% of their frequencies, and we trust this perturbation theory only up to 8%. Without four-phonon scattering, whose calculated rates are unsure once they are so high, the mean width would be 6.1%. The fitted force constants give no imaginary phonon.", "The solution itself came to 1.21 W/(m K), as a mean over directions. That and the figures below may be far off, and count as no values. In our tests, crystals that were too anharmonic mostly came out at 0.4 to 0.9 times their measured conductivities, but CuI at 4 times. The force constants were fitted to the forces in 70 randomly displaced supercells, with Born charges found by perturbation theory with r²SCAN.", "By direction, the solution came to 1.17 W/(m K) along a, 1.22 along b and 1.20 along c.", "The heat capacity is 2.97 MJ/(m³ K). In displacements as large as classical thermal motion's, the cubic forces are 23% of the harmonic ones. The strongest bonds set that figure, which says little of a loosely held atom. Over all the modes, most of which carry little heat, the phonons' widths are on average 9.9% of their frequencies, and would be 6.1% without four-phonon scattering. Four-phonon collisions make 33% of the scattering of those that carry the heat.", "Half of the heat is carried by phonons below 50 cm⁻¹, and nine tenths below 256, in a spectrum that reaches 563 and whose widest gap runs from 439 to 474. Half is carried by free paths of over 4.8 nm, in modes that hold 0.51% of the heat capacity. Half is carried by phonons that are faster than 2.5 km/s, and half by those that live longer than 1.7 ps. These medians follow whichever modes still carry the heat, so more scattering can raise them.", "By frequency, in steps of 50 cm⁻¹ from zero, the shares of the heat are 50, 19, 8, 6, 6, 3 and 3%, with 5% above 350. By branch, counted from the lowest at each wavevector, the first 6 carry 23, 24, 16, 2, 1 and 1%, and the other 54 together 33%.", "These are the 8 modes with the largest shares of the heat on this mesh of 315 wavevectors, each with its number of equivalent wavevectors, its frequency, speed and lifetime, and their joint share: branch 3 at q = (1/9, 0, −1/5), ×2, 38 cm⁻¹, 4.8 km/s, 5.9 ps, 4.1%; branch 1 at q = (0, 1/7, 0), ×2, 24 cm⁻¹, 2.8 km/s, 14 ps, 3.9%; branch 1 at q = (0, 0, 1/5), ×2, 22 cm⁻¹, 2.7 km/s, 13 ps, 3.1%; branch 2 at q = (1/9, 0, 0), ×2, 25 cm⁻¹, 3.0 km/s, 10 ps, 2.9%; branch 2 at q = (0, 1/7, 1/5), ×4, 38 cm⁻¹, 2.9 km/s, 5.6 ps, 2.7%; branch 2 at q = (0, 0, 1/5), ×2, 24 cm⁻¹, 2.8 km/s, 9.5 ps, 2.5%; branch 1 at q = (1/9, 0, −1/5), ×2, 20 cm⁻¹, 2.8 km/s, 9.5 ps, 2.3%; branch 3 at q = (0, 0, 1/5), ×2, 44 cm⁻¹, 4.9 km/s, 3.0 ps, 2.3%. The modes nearest Γ also stand for the longer waves that the mesh misses, so their shares, and those of the lowest frequencies, depend on the mesh. The four-phonon rates are sampled at random, so the lifetime and share of a mode that is scattered mostly that way can be far off.", "It would be 35% higher without four-phonon scattering, the same with one isotope of each element, and the same by relaxation times, which treat every collision as resisting the flow. Tunnelling between modes gives 51% of it, or 0.61 W/(m K), which is left out of the shares of the heat above. Our own correction for the longest sound waves, which phono3py's mesh samples poorly, gives 9% of the conductivity. In grains of 100 nm, whose walls scatter every phonon, it is 1.15 W/(m K), or 95% as much. That includes 0.61 W/(m K) of tunnelling, which was calculated again with the walls' scattering added to the modes' widths. Of the heat in those grains, tunnelling aside, half is carried below 58 cm⁻¹ and nine tenths below 269, and the lowest three branches carry 58%. With tunnelling, the conductivity within such a grain is 1.10 W/(m K) along a, 1.17 along b and 1.13 along c. Tunnelling isn't calculated again for the mean values without four-phonon scattering and with one isotope of each element, but is held at 0.61 W/(m K).", "By the fitted force constants, the lowest optical mode at Γ is 72 cm⁻¹, moving the atoms mostly along a, with 51% of its kinetic energy on F (28% on F1 and 15% on F2), 31% on Ga and 18% on Na (15% on Na2); and the lowest mode of the waves that double the cell, at q = (1/2, 0, 0), is 45 cm⁻¹, with 73% of its kinetic energy on F (44% on F1 and 15% on F2) and 27% on Na (21% on Na2). A mode can be low because its atoms are heavy, so these shares needn't show which atom is held most loosely.", "At 300 K its phonons are strongly damped. Heat then also shifts their frequencies, which is left out, and can change the value by a third or more.", "A separate calculation of its harmonic spectrum, by frozen waves, found no imaginary mode at its own wavevectors."]}, "run_times": {"this_property": ["Drawing of randomly displaced supercells: 2 s on 4 vCPUs (AMD EPYC).", "r²SCAN single point, 68 runs: from 6 s (80 atoms, 4 k-points) to 20 s (100 atoms, 2×2×2 k-mesh) on 16 vCPUs (AMD EPYC), summing to 11 min.", "r²SCAN single point, 6 runs (60 atoms, 6 k-points): 15 to 18 s each on 4 vCPUs (AMD EPYC), summing to 94 s.", "r²SCAN DFPT permittivity and Born charges with their ground state (20 atoms, 36 k-points, further k-points of its own for the field's response): 13 s on 16 vCPUs (AMD EPYC).", "phono3py and FourPhonon, phonon Boltzmann transport with three-phonon scattering and randomly sampled four-phonon processes, after a fit of force constants to given forces (20 atoms, 315 three-phonon q-points): 10 min on 16 vCPUs (AMD EPYC).", "Together these used 6.0 vCPU-hours."]}}